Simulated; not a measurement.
{"series": "Responses to fields and strains: Fluorite oxides with 2 Mg on cation sites and 2 anion vacancies, in a cell of 32 formula units, as a (111) film at +2% strain", "what_changes": "the host", "about": "These values are gathered from the members' own records, and the series may have further members that aren't given here. A pair of members is compared in the methods that have both. The methods disagree on it if two put it in opposite orders, each by more than any stated margin, and it's otherwise too close to tell if one is within that margin. Signs are counted likewise. A percentage is null where the mean size is within the margin. Agreement between methods doesn't show that they're right.", "quantities": [{"quantity": "the polar phase's static permittivity normal to the film", "methods_and_checks": ["DFT, for one domain at 0 K, from structures that the learned potential PET-MAD proposed. Each functional has its own relaxations. Against measurements, the static permittivity of stress-free cells in r²SCAN+rVV10 had errors of −31 to +145% (8 values) in HfO2 and its alloys and −11 to +27% (6 values) in ZrO2 and its alloys."], "members": [{"member": "Hf0.5Zr0.5O2", "r²SCAN+rVV10": 26.2, "r²SCAN": 26.7, "PBEsol": 27.2, "LDA": 26.6}, {"member": "HfO2", "r²SCAN+rVV10": 23.8, "r²SCAN": 24.0, "PBEsol": 25.1, "LDA": 24.2}, {"member": "ZrO2", "note": "No value in r²SCAN+rVV10. It distorted past our own limits for counting it as that phase, or changed its variant."}], "agreement": {"margin": 0.3, "all methods": {"on_each_member's_sign": {"agree": 2, "disagree": 0}, "on_each_pair's_order": {"agree": 1, "disagree": 0}}, "r²SCAN against r²SCAN+rVV10": {"on_each_member's_sign": {"agree": 2, "disagree": 0}, "on_each_pair's_order": {"agree": 1, "disagree": 0}, "mean_difference": 0.35, "mean_absolute_difference_as_percent_of_the_mean_size": 1.4, "mean_absolute_difference_in_changes_between_members_as_percent_of_their_mean_size": 12.5}, "PBEsol against r²SCAN+rVV10": {"on_each_member's_sign": {"agree": 2, "disagree": 0}, "on_each_pair's_order": {"agree": 1, "disagree": 0}, "mean_difference": 1.15, "mean_absolute_difference_as_percent_of_the_mean_size": 4.6, "mean_absolute_difference_in_changes_between_members_as_percent_of_their_mean_size": 12.5}, "LDA against r²SCAN+rVV10": {"on_each_member's_sign": {"agree": 2, "disagree": 0}, "on_each_pair's_order": {"agree": 1, "disagree": 0}, "mean_difference": 0.4, "mean_absolute_difference_as_percent_of_the_mean_size": 1.6, "mean_absolute_difference_in_changes_between_members_as_percent_of_their_mean_size": 0.0}}}, {"quantity": "the polar phase's e33, in C/m²", "methods_and_checks": ["DFT, for one domain at 0 K, from structures that the learned potential PET-MAD proposed. Each functional has its own relaxations. Signs are for an axis along the polarisation, as counted from the fluorite structure. This quantity wasn't checked against measurements in HfO2 or ZrO2."], "members": [{"member": "Hf0.5Zr0.5O2", "r²SCAN": -0.71, "PBEsol": -0.67, "LDA": -0.64}, {"member": "HfO2", "r²SCAN": -0.81, "PBEsol": -0.75, "LDA": -0.74}, {"member": "ZrO2", "note": "No value in r²SCAN+rVV10. It distorted past our own limits for counting it as that phase, or changed its variant."}]}, {"quantity": "the polar phase's d33 with its plane clamped, in pm/V", "methods_and_checks": ["DFT, for one domain at 0 K, from structures that the learned potential PET-MAD proposed. Each functional has its own relaxations. Signs are for an axis along the polarisation, as counted from the fluorite structure. This quantity wasn't checked against measurements in HfO2 or ZrO2."], "members": [{"member": "Hf0.5Zr0.5O2", "r²SCAN": 3.65, "PBEsol": 3.9, "LDA": 4.48}, {"member": "HfO2", "r²SCAN": 4.05, "PBEsol": 4.79, "LDA": 4.52}, {"member": "ZrO2", "note": "No value in r²SCAN+rVV10. It distorted past our own limits for counting it as that phase, or changed its variant."}]}, {"quantity": "the tetragonal phase's static permittivity normal to the film, with its fourfold axis at about 55° to the film's normal", "methods_and_checks": ["DFT, for one domain at 0 K, from structures that the learned potential PET-MAD proposed. Each functional has its own relaxations. Against measurements, the static permittivity of stress-free cells in r²SCAN+rVV10 had errors of −31 to +145% (8 values) in HfO2 and its alloys and −11 to +27% (6 values) in ZrO2 and its alloys."], "members": [{"member": "Hf0.5Zr0.5O2", "note": "In every method the tetragonal cell has distorted with the cell's own period, and only 40% of the Hf and Zr that could have eight bonds keep them. That can halve its permittivity.", "r²SCAN+rVV10": 23.5, "r²SCAN": 24.7, "PBEsol": 25.0, "LDA": 23.1}, {"member": "HfO2", "note": "In every method the tetragonal cell has distorted with the cell's own period, and only 31 to 40% of the Hf and Zr that could have eight bonds keep them. That can halve its permittivity.", "r²SCAN+rVV10": 22.7, "r²SCAN": 24.3, "PBEsol": 24.3, "LDA": 22.4}, {"member": "ZrO2", "note": "In every method the tetragonal cell has distorted with the cell's own period, and only 40 to 44% of the Hf and Zr that could have eight bonds keep them. That can halve its permittivity.", "r²SCAN+rVV10": 25.2, "r²SCAN": 26.3, "PBEsol": 26.5}], "agreement": {"margin": 0.3, "all methods": {"on_each_member's_sign": {"agree": 3, "disagree": 0}, "on_each_pair's_order": {"agree": 3, "disagree": 0}}, "r²SCAN against r²SCAN+rVV10": {"on_each_member's_sign": {"agree": 3, "disagree": 0}, "on_each_pair's_order": {"agree": 3, "disagree": 0}, "mean_difference": 1.3, "mean_absolute_difference_as_percent_of_the_mean_size": 5.5, "mean_absolute_difference_in_changes_between_members_as_percent_of_their_mean_size": 20.0}, "PBEsol against r²SCAN+rVV10": {"on_each_member's_sign": {"agree": 3, "disagree": 0}, "on_each_pair's_order": {"agree": 3, "disagree": 0}, "mean_difference": 1.47, "mean_absolute_difference_as_percent_of_the_mean_size": 6.2, "mean_absolute_difference_in_changes_between_members_as_percent_of_their_mean_size": 12.0}, "LDA against r²SCAN+rVV10": {"on_each_member's_sign": {"agree": 2, "disagree": 0}, "on_each_pair's_order": {"agree": 1, "disagree": 0}, "mean_difference": -0.35, "mean_absolute_difference_as_percent_of_the_mean_size": 1.5, "mean_absolute_difference_in_changes_between_members_as_percent_of_their_mean_size": 12.5}}}, {"quantity": "the monoclinic phase's static permittivity normal to the film, with its long axis (when stress-free) at about 55° to the film's normal, its twofold axis at about 55° to the film's normal and the normal within its obtuse angle", "methods_and_checks": ["DFT, for one domain at 0 K, from structures that the learned potential PET-MAD proposed. Each functional has its own relaxations. Against measurements, the static permittivity of stress-free cells in r²SCAN+rVV10 had errors of −31 to +145% (8 values) in HfO2 and its alloys and −11 to +27% (6 values) in ZrO2 and its alloys."], "members": [{"member": "Hf0.5Zr0.5O2", "r²SCAN+rVV10": 19.1, "r²SCAN": 19.5, "PBEsol": 19.9, "LDA": 19.0}, {"member": "HfO2", "r²SCAN+rVV10": 17.9, "r²SCAN": 18.3, "PBEsol": 18.8, "LDA": 17.9}, {"member": "ZrO2", "r²SCAN+rVV10": 20.4, "r²SCAN": 20.8, "PBEsol": 21.2}], "agreement": {"margin": 0.2, "all methods": {"on_each_member's_sign": {"agree": 3, "disagree": 0}, "on_each_pair's_order": {"agree": 3, "disagree": 0}}, "r²SCAN against r²SCAN+rVV10": {"on_each_member's_sign": {"agree": 3, "disagree": 0}, "on_each_pair's_order": {"agree": 3, "disagree": 0}, "mean_difference": 0.4, "mean_absolute_difference_as_percent_of_the_mean_size": 2.1, "mean_absolute_difference_in_changes_between_members_as_percent_of_their_mean_size": 0.0}, "PBEsol against r²SCAN+rVV10": {"on_each_member's_sign": {"agree": 3, "disagree": 0}, "on_each_pair's_order": {"agree": 3, "disagree": 0}, "mean_difference": 0.833, "mean_absolute_difference_as_percent_of_the_mean_size": 4.4, "mean_absolute_difference_in_changes_between_members_as_percent_of_their_mean_size": 4.0}, "LDA against r²SCAN+rVV10": {"on_each_member's_sign": {"agree": 2, "disagree": 0}, "on_each_pair's_order": {"agree": 1, "disagree": 0}, "mean_difference": -0.05, "mean_absolute_difference_as_percent_of_the_mean_size": 0.3, "mean_absolute_difference_in_changes_between_members_as_percent_of_their_mean_size": 8.3}}}]}